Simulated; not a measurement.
{"property": "formation energy and charge levels of a defect in a 2D semiconductor or insulator", "host": "monolayer MoSSe (Janus 2H)", "formula": "MoSSe", "defect": "Co on a site of Mo", "symbol": "Co_Mo", "series": ["Atoms on a site of Mo, in monolayer MoSSe, with what is put in changing", "Monolayers with Co on the site of a cation, with the host changing"], "method": "Plane-wave PAW DFT in our DFT code, on a free-standing monolayer that repeats only in its plane, with no symmetry and no vibrations. r²SCAN+rVV10 made 104 rough relaxations in a cell of 48 sites at one k-point, from different sites, remade bonds, random moves and net spins, and from the lowest neutral shapes among 120 relaxations in a learned potential. The search had no starts from the learned potential PET-MAD. In 3,051 other cases its starts gave a neutral form over 0.1 eV (4% of a typical gap) below the other first starts' in 1.0%, and such a form of another defect in 2.4%. That test covered only neutral states. r²SCAN+rVV10 relaxed the lowest few at each charge in the main cell of 108 sites at Γ, and HSE06, which has no dispersion here, relaxed the lowest few of those, and each charge's shape at the next. r²SCAN+rVV10 also tried HSE06's lowest. rev-vdW-DF2 relaxed only r²SCAN+rVV10's lowest, or failing that HSE06's. Each of these three functionals has its own lattice, which is held. Forces were brought under 0.025 eV/Å. The charges from −2 to +2 were tried. The screened hybrid is a single point on HSE06's structure. It is r²SCAN with a share of exact exchange that follows the sheet's calculated screening, from 6% at short range to 100% at long range. Spin–orbit coupling is only in the values that name it, which are single points with any moment along the normal. Each listed charge's lowest state in the main cell was tested by our DFT code's search for lower electronic states. A charged cell is corrected to a lone defect by our own form of the dielectric-slab correction (after Komsa and others, Phys. Rev. X 4, 031044), with r²SCAN+rVV10's static polarisabilities and the far atoms' potentials.", "lab_check_and_known_error": "This kind missed its lab check for levels, sites and ionisation energies, and passed it for the type of doping. The levels were measured by tunnelling in Mo and W dichalcogenides on substrates, while these sheets are free, and are themselves uncertain by 0.1 to 0.35 eV. With spin–orbit shifts added, HSE06's one-electron levels missed 21 measured depths by 0.30 eV on average (14% of the gap, against a mark of 10%), mostly by being shallower, and ordered 87% of clearly different pairs rightly. Its charge transition levels missed 12 by 0.29 eV (15%), the screened hybrid's by 0.27 (14%), and both ordered only 55% rightly. HSE06 had the measured type of doping in 24 of 26 cases, and the site, shape or spin in 10 of 14, some of them measured on thicker crystals, and two hosts' ionisation energies missed by 3% on average. Before doubtful measurements were set aside those were 25 of 29, 10 of 15 and, for three hosts, 6%. No formation energy was checked against a measurement. In r²SCAN+rVV10, and mostly in Mo and W dichalcogenides, a cell about twice as large moved formation energies and levels by 0.02 eV on average (under 1% of the mean energy or gap), though a shallow carrier's can move by 0.2. In that functional VASP repeated 49 formation energies to 0.02 eV on average (0.7% of their mean size), and 99 levels to under 0.01 eV (0.3% of the gap). In 59 cases from across this kind, a search with three times the starts found an HSE06 state that was over 0.1 eV lower (4% of a typical gap) at 10 of 195 charges, by up to 0.85 eV, though at none in a Mo or W dichalcogenide.", "definitions": "A defect counts as named while its guests stay near their sites and no other atom leaves its own by most of a bond. Other defects of the same atoms, such as swaps, weren't searched in full. Charge transition levels are thermodynamic, between the lowest shapes and spins found at each charge, and include the weakly screened energy of charging a sheet in vacuum. Of the band gaps, only the screened hybrid's and G₀W₀'s have that energy too, so a level just beyond another method's edge (a negative depth) can be inside a free sheet's gap. The screened hybrid's depths can be a few tenths of an eV too large, as its gap is mostly wider than G₀W₀'s and lacks spin–orbit coupling. A substrate or a dielectric would narrow the gap, and make donors and acceptors shallower. A carrier spreads over the cell if its mean weight on the outer half of the atoms is over 60% of that on all. A charge that is only such a carrier isn't counted, and a method that doesn't hold a charge has no value for its levels. A defect that is positive at mid-gap acts as a donor, and one that is negative as an acceptor, while a neutral one may still be a deep trap. There two charges are given where a level lies within 0.1 eV, and a neutral defect's spread carrier counts as given up. The screening length is 2π times the in-plane polarisability. One-electron levels are Kohn–Sham eigenvalues above that method's valence band, aligned by the far atoms with no charge correction. They're among the ten bands on either side of the last filled one, less those that spread over the cell. Without spin or spin–orbit coupling each holds two electrons. HSE06's solid reservoirs have r²SCAN+rVV10's cells, which are scaled to its own minimum unless they hold layers, chains or molecules. In a limit that is rich in one of the host's elements, the monolayer sets the other's, and no further compound is considered. A method in which the monolayer is unstable against its elements has no such limits. Heights count from the bent sheet, and nearest atoms are in Å from the defect's middle, with z along the normal. Moments are Hirshfeld's. A small v is a vacancy.", "notes": ["The functionals differ over magnetic metals, and HSE06 suits them least, so formation energies from metallic Co are less sure, though the levels don't rest on that. In HSE06, r²SCAN+rVV10 and rev-vdW-DF2 that metal has 2.0, 1.7 and 1.6 μB, and a cohesion of 3.2, 4.9 and 5.2 eV an atom.", "In the screened hybrid the charge +2 is stable over less than 0.15 eV, which is within the method's error.", "In the screened hybrid the charge -2 is stable over less than 0.15 eV, which is within the method's error."], "host_values": {"vacuum": "Energies count from the mean of the two faces' vacuum levels. In HSE06 that of the S face, at positive z, lies 0.78 eV above the Se face's.", "lattice_constants_Å": {"HSE06": [3.215], "r²SCAN+rVV10": [3.237], "rev-vdW-DF2": [3.236]}, "bonds_in_HSE06_Å": {"Mo–S": [2.4], "Mo–Se": [2.5]}, "band_gap_eV": {"HSE06": 2.1, "screened hybrid": 2.59, "r²SCAN+rVV10": 1.67, "rev-vdW-DF2": 1.61, "r²SCAN+rVV10 with spin–orbit coupling": 1.6, "G₀W₀ from r²SCAN, on HSE06's structure": 2.33}, "valence_band_from_the_vacuum_eV": {"HSE06": -6.07, "screened hybrid": -6.33, "r²SCAN+rVV10": -5.88, "rev-vdW-DF2": -5.86, "r²SCAN+rVV10 with spin–orbit coupling": -5.82}, "static_screening_length_in_r²SCAN+rVV10_Å": 46.3, "formation_energy_eV_per_formula_unit": {"HSE06": -2.58, "r²SCAN+rVV10": -2.38, "rev-vdW-DF2": -2.23}}, "formation_energy_when_neutral_eV": {"from hcp Co and bcc Mo": {"HSE06": 4.06, "r²SCAN+rVV10": 3.8, "rev-vdW-DF2": 3.59}}, "charge_with_the_Fermi_level_at_mid_gap": {"HSE06": "0", "screened hybrid": "0", "r²SCAN+rVV10": "0", "rev-vdW-DF2": "0"}, "charges_stable_within_the_gap": {"HSE06": [1, 0, -1], "screened hybrid": [2, 1, 0, -1, -2]}, "charge_transition_levels": [{"transition": "(+2/+1)", "from_the_vacuum_eV": {"HSE06": -6.58, "screened hybrid": -6.3, "r²SCAN+rVV10": -6.43, "rev-vdW-DF2": -6.38, "r²SCAN+rVV10 with spin–orbit coupling": -6.43}, "above_the_valence_band_eV": {"HSE06": -0.51, "screened hybrid": 0.03, "r²SCAN+rVV10": -0.55, "rev-vdW-DF2": -0.52, "r²SCAN+rVV10 with spin–orbit coupling": -0.61}, "below_the_conduction_band_eV": {"HSE06": 2.61, "screened hybrid": 2.56, "r²SCAN+rVV10": 2.22, "rev-vdW-DF2": 2.13, "r²SCAN+rVV10 with spin–orbit coupling": 2.21}}, {"transition": "(+1/0)", "from_the_vacuum_eV": {"HSE06": -5.7, "screened hybrid": -5.65, "r²SCAN+rVV10": -5.56, "rev-vdW-DF2": -5.48, "r²SCAN+rVV10 with spin–orbit coupling": -5.56}, "above_the_valence_band_eV": {"HSE06": 0.36, "screened hybrid": 0.69, "r²SCAN+rVV10": 0.32, "rev-vdW-DF2": 0.38, "r²SCAN+rVV10 with spin–orbit coupling": 0.26}, "below_the_conduction_band_eV": {"HSE06": 1.74, "screened hybrid": 1.91, "r²SCAN+rVV10": 1.35, "rev-vdW-DF2": 1.24, "r²SCAN+rVV10 with spin–orbit coupling": 1.34}}, {"transition": "(0/-1)", "from_the_vacuum_eV": {"HSE06": -4.77, "screened hybrid": -4.76, "r²SCAN+rVV10": -4.67, "rev-vdW-DF2": -4.57, "r²SCAN+rVV10 with spin–orbit coupling": -4.67}, "above_the_valence_band_eV": {"HSE06": 1.3, "screened hybrid": 1.57, "r²SCAN+rVV10": 1.21, "rev-vdW-DF2": 1.29, "r²SCAN+rVV10 with spin–orbit coupling": 1.15}, "below_the_conduction_band_eV": {"HSE06": 0.81, "screened hybrid": 1.02, "r²SCAN+rVV10": 0.46, "rev-vdW-DF2": 0.32, "r²SCAN+rVV10 with spin–orbit coupling": 0.45}}, {"transition": "(-1/-2)", "from_the_vacuum_eV": {"HSE06": -3.92, "screened hybrid": -3.87, "r²SCAN+rVV10": -3.87, "rev-vdW-DF2": -3.69, "r²SCAN+rVV10 with spin–orbit coupling": -3.87}, "above_the_valence_band_eV": {"HSE06": 2.15, "screened hybrid": 2.46, "r²SCAN+rVV10": 2.01, "rev-vdW-DF2": 2.17, "r²SCAN+rVV10 with spin–orbit coupling": 1.95}, "below_the_conduction_band_eV": {"HSE06": -0.04, "screened hybrid": 0.13, "r²SCAN+rVV10": -0.34, "rev-vdW-DF2": -0.56, "r²SCAN+rVV10 with spin–orbit coupling": -0.35}}], "agreement_of_the_methods": "HSE06, r²SCAN+rVV10 and rev-vdW-DF2 agree on the sign of the formation energy from the elements, and span 0.47 eV, or 12% of the largest. HSE06, screened hybrid, r²SCAN+rVV10 and rev-vdW-DF2 agree on its charge at mid-gap. From the vacuum, the 4 functionals' (+2/+1) levels span 0.28 eV, or 13% of HSE06's gap. From the vacuum, the 4 functionals' (+1/0) levels span 0.22 eV, or 10% of HSE06's gap. From the vacuum, the 4 functionals' (0/-1) levels span 0.20 eV, or 10% of HSE06's gap. From the vacuum, the 4 functionals' (-1/-2) levels span 0.23 eV, or 11% of HSE06's gap.", "states": [{"charge": 2, "method": "HSE06", "net_spin_μB": 1, "structure": "One Co lies 0.17 Å sideways from a site of Mo, with 3 S at 2.25 and 2.31 (×2) Å, 3 Se at 2.37 and 2.43 (×2) Å and 4 Mo at 3.10 (×2) and 3.21 (×2) Å.", "largest_moments_μB": ["Co 0.75", "Mo 0.43", "Mo 0.42", "Mo -0.08", "Mo -0.08", "Mo -0.06", "Mo -0.06"], "Bader_charges_e": ["Co +0.50"], "one_electron_levels_in_the_gap_eV": {"HSE06": ["0.93: up, empty, 60% on Mo, 17% on S, 16% on Se, 8% on Co", "1.00: up, empty, 52% on Mo, 22% on Se, 17% on S, 10% on Co", "1.21: up, empty, 38% on Se, 32% on S, 23% on Co, 8% on Mo", "1.42: up, empty, 34% on Se, 31% on Co, 26% on S, 9% on Mo", "1.91: up, empty, 79% on Mo, 10% on S, 10% on Se", "0.92: down, empty, 56% on Mo, 16% on Se, 15% on S, 14% on Co", "1.10: down, empty, 63% on Mo, 16% on S, 15% on Se, 6% on Co", "1.33: down, empty, 37% on Mo, 27% on Co, 25% on Se, 11% on S", "1.94: down, empty, 35% on Co, 24% on Se, 21% on Mo, 20% on S", "2.09: down, empty, 32% on Se, 29% on Co, 26% on Mo, 13% on S"], "r²SCAN+rVV10 with spin–orbit coupling": ["0.01: filled", "0.47 (×2): empty", "0.60 (×2): empty", "0.66: empty", "0.76: empty", "0.86: empty", "0.94: empty", "1.01: empty", "1.40: empty"]}, "charge_correction_eV": 2.91, "nearest_atoms": ["Co 0.00 0.00 0.12", "S 0.00 1.71 1.59", "S 1.49 -1.06 1.54", "S -1.49 -1.06 1.54", "Se 1.49 -1.07 -1.46", "Se -1.49 -1.07 -1.46", "Se 0.00 1.70 -1.52", "Mo -1.60 2.66 0.12", "Mo 1.60 2.66 0.12", "Mo 3.21 -0.17 0.12", "Mo -3.21 -0.17 0.13", "Mo 1.61 -3.03 0.13", "Mo -1.61 -3.03 0.13"], "next_states_found": [{"higher_by_eV": {"HSE06": 0.04}, "net_spin_μB": 1, "structure": "One Co lies 0.11 Å sideways from a site of Mo, with 3 S at 2.30 (×2) and 2.49 Å, 3 Se at 2.41 (×2) and 2.65 Å and 6 Mo at 3.16 (×2), 3.22 (×2) and 3.36 (×2) Å. Its moments are opposed (a broken-symmetry state), so this isn't a true gap between multiplets."}]}, {"charge": 1, "method": "HSE06", "net_spin_μB": 2, "structure": "One Co lies on a site of Mo, with 3 S at 2.42 (×2) and 2.44 Å, 3 Se at 2.55 Å and 6 Mo at 3.24 (×4) and 3.26 (×2) Å.", "largest_moments_μB": ["Co 2.30", "Mo -0.27", "Mo -0.26", "Mo -0.17", "Mo -0.16", "Se 0.14", "Se 0.13"], "Bader_charges_e": ["Co +0.80"], "one_electron_levels_in_the_gap_eV": {"HSE06": ["0.11 (×2): up, filled, 46% on Se, 32% on S, 14% on Mo, 10% on Co", "1.03 (×2): up, empty, 59% on Mo, 18% on S, 18% on Se", "1.29: up, empty, 64% on Mo, 17% on S, 14% on Se, 5% on Co", "1.14: down, empty, 57% on Mo, 15% on S, 14% on Co, 14% on Se", "1.23: down, empty, 46% on Mo, 21% on Se, 17% on Co, 16% on S", "1.96: down, empty, 79% on Mo, 10% on S, 10% on Se"], "r²SCAN+rVV10 with spin–orbit coupling": ["0.18: filled", "0.24: filled", "0.76 (×2): empty", "0.87: empty", "0.93 (×2): empty", "1.10: empty", "1.17: empty", "1.34: empty", "1.46: empty"]}, "charge_correction_eV": 0.71, "nearest_atoms": ["Co 0.00 0.00 0.15", "S -0.02 1.91 1.63", "S -1.67 -0.94 1.63", "S 1.67 -0.96 1.65", "Se -0.02 1.88 -1.56", "Se -1.64 -0.93 -1.56", "Se 1.64 -0.95 -1.55", "Mo 1.56 2.83 0.13", "Mo -1.67 -2.76 0.13", "Mo 1.65 -2.79 0.13", "Mo 3.24 -0.03 0.13", "Mo -1.63 2.82 0.12", "Mo -3.26 0.00 0.12"], "next_states_found": [{"higher_by_eV": {"HSE06": 0.05}, "net_spin_μB": 2, "structure": "One Co lies 0.19 Å sideways from a site of Mo, with 3 S at 2.29 (×2) and 2.49 Å, 3 Se at 2.40 (×2) and 2.66 Å and 4 Mo at 3.08, 3.13, 3.15 and 3.31 Å."}, {"higher_by_eV": {"HSE06": 0.08}, "net_spin_μB": 2, "structure": "One Co lies 0.16 Å sideways from a site of Mo, with 3 S at 2.27 (×2) and 2.32 Å, 3 Se at 2.39 (×2) and 2.44 Å and 4 Mo at 3.09 (×2) and 3.30 (×2) Å."}]}, {"charge": 0, "method": "HSE06", "net_spin_μB": 3, "structure": "One Co lies 0.11 Å sideways from a site of Mo, with 3 S at 2.40 and 2.43 (×2) Å, 3 Se at 2.51 and 2.56 (×2) Å and 5 Mo at 3.14, 3.19, 3.21, 3.26 and 3.35 Å.", "largest_moments_μB": ["Co 2.37", "Mo 0.37", "Mo 0.31", "Mo -0.30", "Mo -0.29", "Se 0.15", "Mo -0.14"], "Bader_charges_e": ["Co +0.83"], "one_electron_levels_in_the_gap_eV": {"HSE06": ["0.26: up, filled, 41% on Se, 35% on S, 13% on Mo, 11% on Co", "0.31: up, filled, 47% on Se, 33% on S, 10% on Co, 10% on Mo", "0.36: up, filled, 58% on Mo, 22% on Se, 16% on S", "1.26: up, empty, 58% on Mo, 19% on S, 18% on Se, 5% on Co", "1.38: up, empty, 63% on Mo, 17% on S, 15% on Se, 5% on Co", "0.08: down, filled, 65% on Mo, 14% on Se, 13% on S, 8% on Co", "1.49: down, empty, 55% on Mo, 16% on Co, 15% on Se, 14% on S", "1.54: down, empty, 52% on Mo, 19% on Se, 15% on S, 14% on Co"], "r²SCAN+rVV10 with spin–orbit coupling": ["0.27: filled", "0.38: filled", "0.45: filled", "0.94: empty", "1.04: empty", "1.14: empty", "1.25 (×2): empty", "1.57: empty"]}, "nearest_atoms": ["Co 0.00 0.00 0.15", "S -0.09 1.94 1.60", "S 1.64 -0.90 1.65", "S -1.73 -0.85 1.62", "Se -0.09 1.92 -1.55", "Se -1.71 -0.84 -1.56", "Se 1.61 -0.87 -1.57", "Mo 1.62 -2.69 0.12", "Mo -1.74 -2.67 0.13", "Mo 3.21 0.07 0.12", "Mo 1.52 2.88 0.12", "Mo -1.70 2.90 0.11", "Mo -3.35 0.10 0.12", "S -0.06 -3.58 1.61"], "next_states_found": [{"higher_by_eV": {"HSE06": 0.09}, "net_spin_μB": 3, "structure": "One Co lies 0.22 Å sideways from a site of Mo, with 3 S at 2.29 (×2) and 2.51 Å, 3 Se at 2.39 (×2) and 2.68 Å and 4 Mo at 3.07 (×2) and 3.29 (×2) Å."}, {"higher_by_eV": {"HSE06": 0.13}, "net_spin_μB": 3, "structure": "One Co lies 0.11 Å sideways from a site of Mo, with 3 S at 2.30 (×2) and 2.46 Å, 3 Se at 2.40, 2.42 and 2.63 Å and 5 Mo at 3.14, 3.20, 3.26 (×2) and 3.34 Å."}]}, {"charge": -1, "method": "HSE06", "net_spin_μB": 4, "structure": "One Co lies 0.10 Å sideways from a site of Mo, with 3 S at 2.41 Å, 3 Se at 2.53 (×2) and 2.56 Å and 6 Mo at 3.15 (×2) and 3.30 (×4) Å.", "largest_moments_μB": ["Co 2.45", "Mo 0.35", "Mo 0.35", "Se 0.23", "S 0.16", "Mo -0.15", "Mo -0.14"], "Bader_charges_e": ["Co +0.85"], "one_electron_levels_in_the_gap_eV": {"HSE06": ["0.41 (×2): up, filled, 44% on Se, 34% on S, 11% on Co, 11% on Mo", "0.57: up, filled, 56% on Mo, 24% on Se, 15% on S", "0.61: up, filled, 60% on Mo, 18% on S, 17% on Se, 5% on Co", "1.48: up, empty, 59% on Mo, 19% on S, 17% on Se, 5% on Co", "0.40: down, filled, 58% on Mo, 15% on Co, 14% on S, 13% on Se", "1.66: down, empty, 60% on Mo, 14% on S, 13% on Co, 13% on Se", "1.83: down, empty, 43% on Mo, 23% on Se, 18% on Co, 16% on S"], "r²SCAN+rVV10 with spin–orbit coupling": ["0.11: filled", "0.53: filled", "0.60 (×2): filled", "0.71: filled", "1.19: empty", "1.27: empty", "1.44: empty", "1.58: empty"]}, "charge_correction_eV": 0.76, "nearest_atoms": ["Co 0.00 0.00 0.14", "S 0.00 1.93 1.58", "S -1.70 -0.85 1.62", "S 1.70 -0.85 1.62", "Se 0.00 1.91 -1.56", "Se 1.67 -0.84 -1.56", "Se -1.67 -0.84 -1.56", "Mo 1.69 -2.66 0.12", "Mo -1.69 -2.66 0.12", "Mo -1.62 2.89 0.10", "Mo 1.62 2.89 0.10", "Mo 3.30 0.11 0.11", "Mo -3.30 0.11 0.11", "S 0.00 -3.55 1.61"], "next_states_found": [{"higher_by_eV": {"HSE06": 0.11}, "net_spin_μB": 2, "structure": "One Co lies 0.06 Å along the normal from a site of Mo, with 3 S at 2.41 Å, 3 Se at 2.56 Å and 6 Mo at 3.24 (×2) and 3.29 (×4) Å. Its moments are opposed (a broken-symmetry state), so this isn't a true gap between multiplets."}, {"higher_by_eV": {"HSE06": 0.12}, "net_spin_μB": 4, "structure": "One Co lies 0.14 Å sideways from a site of Mo, with 3 S at 2.28 (×2) and 2.50 Å, 3 Se at 2.39 (×2) and 2.66 Å and 4 Mo at 3.15 (×2) and 3.26 (×2) Å."}]}, {"charge": -2, "method": "HSE06", "net_spin_μB": 5, "structure": "One Co lies 0.05 Å along the normal from a site of Mo, with 3 S at 2.40 (×2) and 2.42 Å, 3 Se at 2.54 (×2) and 2.56 Å and 6 Mo at 3.26 (×4) and 3.28 (×2) Å.", "largest_moments_μB": ["Co 2.54", "Mo 0.39", "Mo 0.39", "Mo 0.20", "Se 0.18", "Se 0.17", "Mo 0.16"], "Bader_charges_e": ["Co +0.89"], "one_electron_levels_in_the_gap_eV": {"HSE06": ["0.60 (×2): up, filled, 40% on Se, 37% on S, 12% on Co, 11% on Mo", "0.76: up, filled, 52% on Mo, 26% on Se, 16% on S, 5% on Co", "0.79: up, filled, 55% on Mo, 25% on Se, 16% on S", "0.84: up, filled, 64% on Mo, 17% on S, 14% on Se, 5% on Co", "0.58: down, filled, 56% on Mo, 15% on Co, 15% on S, 15% on Se", "1.90: down, empty, 64% on Mo, 13% on S, 12% on Se, 10% on Co", "2.04: down, empty, 48% on Mo, 21% on Se, 16% on S, 15% on Co"], "r²SCAN+rVV10 with spin–orbit coupling": ["0.17 (×2): filled", "0.29: filled", "0.75 (×2): filled", "0.78: filled", "0.82 (×2): filled", "1.51: empty"]}, "charge_correction_eV": 3.02, "nearest_atoms": ["Co 0.00 0.00 0.14", "S -1.65 -0.95 1.61", "S 1.65 -0.95 1.60", "S 0.00 1.93 1.61", "Se -1.62 -0.94 -1.56", "Se 1.62 -0.94 -1.57", "Se 0.00 1.90 -1.57", "Mo -3.26 -0.04 0.11", "Mo -1.62 -2.83 0.11", "Mo 3.26 -0.05 0.11", "Mo 1.62 -2.83 0.11", "Mo -1.61 2.86 0.11", "Mo 1.61 2.86 0.11"], "next_states_found": [{"higher_by_eV": {"HSE06": 0.17}, "net_spin_μB": 3, "structure": "One Co lies 0.05 Å along the normal and 0.09 Å sideways from a site of Mo, with 3 S at 2.35 and 2.45 (×2) Å, 3 Se at 2.50 and 2.59 (×2) Å and 4 Mo at 3.19 (×2) and 3.28 (×2) Å. Its moments are opposed (a broken-symmetry state), so this isn't a true gap between multiplets."}, {"higher_by_eV": {"HSE06": 0.43}, "net_spin_μB": 1, "structure": "One Co lies 0.29 Å along the normal and 0.52 Å sideways from a site of Mo, with 3 S at 2.19 (×2) and 2.29 Å, 2 Se at 2.34 Å and 3 Mo at 2.81, 2.87 and 3.24 Å. From it, that site's other neighbours are 1 Se at 3.42 Å. Its moments are opposed (a broken-symmetry state), so this isn't a true gap between multiplets."}]}], "lowest_neutral_shapes_of_the_search": [{"method": "r²SCAN+rVV10, roughly, in the small cell", "above_the_lowest_eV": 0.0, "net_spin_μB": 3, "structure": "One Co lies 0.06 Å along the normal and 0.26 Å sideways from a site of Mo, with 3 S at 2.26 (×2) and 2.44 Å, 3 Se at 2.38 (×2) and 2.75 Å and 4 Mo at 3.02 (×2) and 3.30 (×2) Å."}, {"method": "r²SCAN+rVV10, roughly, in the small cell", "above_the_lowest_eV": 0.04, "net_spin_μB": 3, "structure": "One Co lies on a site of Mo, with 3 S at 2.26 Å, 3 Se at 2.44 Å and 6 Mo at 3.29 Å."}, {"method": "r²SCAN+rVV10, roughly, in the small cell", "above_the_lowest_eV": 0.05, "net_spin_μB": 1, "structure": "One Co lies 0.24 Å sideways from a site of Mo, with 3 S at 2.23, 2.28 and 2.30 Å, 3 Se at 2.36, 2.41 and 2.43 Å and 4 Mo at 3.04, 3.17 (×2) and 3.35 Å."}, {"method": "r²SCAN+rVV10, roughly, in the small cell", "above_the_lowest_eV": 0.1, "net_spin_μB": 1, "structure": "One Co lies 0.27 Å along the normal and 0.47 Å sideways from a site of Mo, with 2 S at 2.23 and 2.28 Å, 3 Se at 2.29, 2.33 and 2.41 Å and 3 Mo at 2.86, 2.94 and 3.15 Å. From it, that site's other neighbours are 1 S at 3.31 Å."}], "run_times": ["r²SCAN+rVV10 single point in our DFT code (48 atoms): 18 s on 4 vCPUs (AMD EPYC).", "r²SCAN+rVV10 rough relaxations of the search, up to eight in turn, in our DFT code, 24 runs (48 atoms): 80 to 1,668 s each on 4 vCPUs (AMD EPYC 9755).", "relaxations with a learned potential, and not DFT (48 atoms): 9 s on one shared H100.", "r²SCAN+rVV10 single point in our DFT code, 7 runs (108 atoms): 34 to 229 s each on 16 vCPUs (AMD EPYC, AMD EPYC 9755, Intel Xeon 6975P-C).", "r²SCAN+rVV10 relaxation in our DFT code, 22 runs (108 atoms): 132 to 662 s each on 16 vCPUs (AMD EPYC 9755, Intel Xeon 6975P-C).", "HSE06 single point in our DFT code (108 atoms): 18 s on one H200.", "HSE06 relaxation in our DFT code, 26 runs (108 atoms): 12 to 48 s each on one H100.", "HSE06 search for a lower electronic state in our DFT code, 7 runs (108 atoms): 54 to 99 s each on one H100.", "r²SCAN+rVV10 search for a lower electronic state in our DFT code, 9 runs (108 atoms): 532 to 1,784 s each on 16 vCPUs (AMD EPYC 9755, Intel Xeon 6975P-C).", "screened hybrid single point in our DFT code (108 atoms): 28 s on one H200.", "screened hybrid single point with a search for a lower electronic state in our DFT code, 5 runs (108 atoms): 131 to 159 s each on one H100.", "rev-vdW-DF2 single point in our DFT code (108 atoms): 30 s on 16 vCPUs (AMD EPYC).", "rev-vdW-DF2 relaxation with a search for a lower electronic state in our DFT code, 5 runs (108 atoms): 291 to 406 s each on 16 vCPUs (AMD EPYC 9755, Intel Xeon 6975P-C, Intel Xeon Platinum 8488C).", "r²SCAN+rVV10 spin–orbit single point in our DFT code (108 atoms): 14 s on one H200.", "r²SCAN+rVV10 spin–orbit single point with a search for a lower electronic state in our DFT code, 5 runs (108 atoms): 59 to 68 s each on one H100."]}